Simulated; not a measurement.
{"formula": "Ba2IrN", "space_group": "I-42d", "property": "band gap", "method": {"name": "HSE06, without phonons or spin–orbit coupling", "program": "dft", "known_error": "In our tests HSE06 closed several narrow gaps, of up to 0.3 eV, and an optical one of 0.75 eV. A zero can also be false where the real crystal has a lower symmetry."}, "notes": ["The calculation keeps the crystal's symmetry, so it could miss a gap that needs orbitals or charges to order, or atoms to pair."], "values": {"band_gap_eV": 0.0, "band_gap_with_spin_orbit_eV": null}, "structure": {"cell": {"a": 11.274, "c": 3.782}, "sites": [["Ba", "8d", 0.4592, 0.25, 0.125], ["Ir", "4a", 0, 0, 0], ["N", "4b", 0, 0, 0.5]], "relaxed_in": "r²SCAN+rVV10", "starting_structure": "a calculated one from the Open Quantum Materials Database"}, "ground_state": {"method": "r²SCAN+rVV10", "program": "dft", "energy_above_hull_meV_per_atom": 29, "band_gap_eV": 0.0, "band_gap_with_spin_orbit_eV": 0.0, "magnetic_order": "none"}, "notes_on_the_results": {"notes": ["HSE06 with spin–orbit coupling wasn't run, since so plain a metal would have no gap with it either.", "The remaining notes are on the crystal's structure and ground state.", "The crystal lies 29 meV per atom above another structure of this formula, one from Alexandria in space group P4/mmm."]}, "run_times": {"this_property": ["HSE06 single point with band energies (8 atoms, 81 k-points, bands at 10 k-points): 35 s on 16 vCPUs (AMD EPYC).", "HSE06 single point (8 atoms, 81 k-points): 18 s on 16 vCPUs (AMD EPYC).", "Together these used 14 vCPU-minutes."]}}